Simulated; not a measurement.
{"formula": "CsCuZrTe2S", "space_group": "Cmcm", "property": "electric field gradients and quadrupole couplings", "method": {"name": "r²SCAN+rVV10", "program": "dft", "known_error": "In our tests on 74 crystals, 83 quadrupole couplings of various elements lay typically 10% from the measured ones, and within 25% four times in five, though small ones can be far off."}, "notes": ["The gradients are for atoms at rest. Vzz is the tensor's principal value of largest size. A coupling is the size of eQVzz/h, for the isotope's tabulated quadrupole moment Q (Stone, IAEA, INDC(NDS)-0833, 2021).", "Spin–orbit coupling is left out, which can move the gradients at and beside Te. In our tests it moved some heavy elements' by next to nothing, and Bi's in Bi₂Se₃ by over half.", "The remaining notes are on the crystal's structure and ground state.", "r²SCAN+rVV10 puts Cu's and Ag's filled d levels too high, so such a compound's gap is typically 0.6 to 1.1 eV too narrow, and can close."], "caution": "Some of these results are doubtful; see the notes after them.", "values": {"sites": {"Cs": {"Vzz_1e21_V_per_m2": 8.96, "asymmetry": 0.12, "isotope": "133Cs", "quadrupole_coupling_size_MHz": 0.743, "highest_NQR_line_MHz": 0.159}, "Cu": {"Vzz_1e21_V_per_m2": 3.16, "asymmetry": 0.81, "Vzz_axis": "along c", "isotope": "63Cu", "quadrupole_coupling_size_MHz": 16.8, "highest_NQR_line_MHz": 9.27}, "Zr": {"Vzz_1e21_V_per_m2": -2.58, "asymmetry": 0.15, "isotope": "91Zr", "quadrupole_coupling_size_MHz": 11.0, "highest_NQR_line_MHz": 3.28}, "Te": {"Vzz_1e21_V_per_m2": 7.09, "asymmetry": 0.87}, "S": {"Vzz_1e21_V_per_m2": -3.5, "asymmetry": 0.99, "isotope": "33S", "quadrupole_coupling_size_MHz": 5.87, "highest_NQR_line_MHz": 3.38}}}, "structure": {"cell": {"a": 4.011, "b": 16.628, "c": 10.243}, "sites": [["Cs", "4c", 0, 0.2726, 0.25], ["Cu", "4c", 0, 0.5254, 0.25], ["Zr", "4a", 0, 0, 0], ["Te", "8f", 0, 0.3782, 0.5532], ["S", "4c", 0, 0.9537, 0.25]], "relaxed_in": "r²SCAN+rVV10", "starting_structure": "a calculated one from the Open Quantum Materials Database"}, "ground_state": {"method": "r²SCAN+rVV10", "program": "dft", "energy_above_hull_meV_per_atom": 28, "magnetic_order": "none"}, "notes_on_the_results": {"notes": ["By Löwdin's projections, Cu's d orbitals hold 9.75 electrons, and dxy + dx²−y² − (dxz + dyz)/2 − dz² is +0.04, with z along the axis of Vzz. These counts move charge from anions to cations, so they compare only between sites with like neighbours, and to about 0.03 electron. A positive imbalance makes Vzz more positive, but uneven p orbitals, which aren't counted, often outweigh it.", "Where the asymmetry is near 1, Vzz's sign and axis say little.", "The remaining notes are on the crystal's structure and ground state.", "Spin–orbit coupling takes the ground state's density of states at the Fermi level from 0.00 to 0.02 per eV per atom."]}, "run_times": {"this_property": ["r²SCAN+rVV10 single point with electric field gradients, 2 runs (12 atoms): 22 s (270 k-points) and 55 s (640 k-points) on 16 vCPUs (Intel Xeon).", "r²SCAN+rVV10 single point (12 atoms, 270 k-points): 16 s on 16 vCPUs (AMD EPYC).", "Together these used 25 vCPU-minutes."]}}